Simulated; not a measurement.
{"formula": "CaAgZnAl", "space_group": "F-43m", "property": "band gap", "method": {"name": "HSE06, without phonons or spin–orbit coupling", "program": "dft", "known_error": "In our tests HSE06 closed several narrow gaps, of up to 0.3 eV, and an optical one of 0.75 eV. A zero can also be false where the real crystal has a lower symmetry."}, "structure": {"cell": {"a": 6.742}, "sites": [["Ca", "4a", 0, 0, 0], ["Ag", "4c", 0.25, 0.25, 0.25], ["Zn", "4d", 0.75, 0.75, 0.75], ["Al", "4b", 0.5, 0.5, 0.5]], "relaxed_in": "r²SCAN", "starting_structure": "a calculated one from the Alexandria database"}, "values": {"band_gap_eV": 0.0}, "ground_state": {"method": "r²SCAN", "program": "dft", "energy_above_hull_meV_per_atom": 111, "band_gap_eV": 0.0, "magnetic_order": "none"}, "run_times": {"this_property": ["HSE06 single point with band energies (4 atoms, 6×6×6 k-mesh, bands at 4 k-points): 11 s on 16 vCPUs (AMD EPYC)."]}}